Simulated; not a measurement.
{"formula": "MgFe4(PO4)4", "space_group": "P1", "property": "magnetic ground state among collinear orders", "method": {"name": "r²SCAN+U (U = 2.5 eV on Fe)", "program": "dft", "known_error": "On oxides and halides with a U in our tests, it told rightly whether a magnet has a net moment or is an antiferromagnet in 158 of 184, missed measured ordered moments by 0.3 μB on average, and gave an order to 10 of 11 that really have none. Its competing phases and elements may have used any of our builds. Put on one zero, their energies agreed within 0.13 meV per atom in nine of ten, but about one magnetic run in fifty ended in another state."}, "notes": ["The moments are spins alone, and a site's is that within a sphere whose radius is about 0.4 of its atom's shortest bond.", "A label such as Fe1 counts that element's sites, in the structure's order.", "In our tests on oxides, the gap in r²SCAN with a U missed measured ones by 0.5 eV on average, and was about as often too wide as too narrow."], "caution": "Some of these results are doubtful; see the notes after them.", "values": {"magnetic_order": "antiferromagnetic", "kind_of_order_is_decided_in_this_method": true, "net_moment_μB_per_formula_unit": 0.0, "site_moments_μB": {"Fe1": [3.85, -3.85], "Fe2": [3.34, -3.34], "Fe3": [3.84, -3.84], "Fe4": [3.36, -3.36], "O1": [0.1, -0.1], "O3": [0.12, -0.12], "O5": [0.03, -0.03], "O7": [0.11, -0.11], "O8": [0.1, -0.1], "O9": [0.13, -0.13], "O10": [0.09, -0.09], "O11": [0.03, -0.03], "O15": [0.1, -0.1], "O16": [0.1, -0.1]}, "list_of_orders": [{"order": "the ground state's order (spins opposed in none of the Fe2–Fe4 pairs at 4.12 Å, all of the Fe2–Fe3 pairs at 4.40 Å, none of the Fe1–Fe3 pairs at 4.44 Å and all at 4.50 Å)", "energy_meV_per_magnetic_atom": -9.1}, {"order": "spins opposed in all of the Fe2–Fe4 pairs at 4.12 Å, all of the Fe2–Fe3 pairs at 4.40 Å, all of the Fe1–Fe3 pairs at 4.44 Å and none at 4.50 Å", "energy_meV_per_magnetic_atom": -8.8}, {"order": "spins opposed in all of the Fe2–Fe4 pairs at 4.12 Å, all of the Fe2–Fe3 pairs at 4.40 Å, none of the Fe1–Fe3 pairs at 4.44 Å and none at 4.50 Å", "energy_meV_per_magnetic_atom": -8.4}, {"order": "parallel spins", "energy_meV_per_magnetic_atom": 0}]}, "structure": {"cell": {"a": 5.056, "b": 6.955, "c": 9.693, "alpha": 87.66, "beta": 84.06, "gamma": 87.51}, "sites": [["Mg", "1a", -0.0198, 0.0016, 0.0116], ["Fe", "1a", 0.1325, 0.5196, 0.5055], ["Fe", "1a", 0.4842, 0.0347, 0.2197], ["Fe", "1a", 0.6108, 0.0107, 0.6626], ["Fe", "1a", 0.905, 0.4915, 0.0433], ["P", "1a", 0.111, 0.7652, 0.7596], ["P", "1a", 0.4665, 0.2574, 0.9267], ["P", "1a", 0.6702, 0.2876, 0.412], ["P", "1a", 0.9911, 0.7523, 0.2567], ["O", "1a", 0.0446, 0.5797, 0.6931], ["O", "1a", 0.0391, 0.7508, 0.9173], ["O", "1a", 0.0211, 0.7486, 0.414], ["O", "1a", 0.102, 0.5628, 0.1973], ["O", "1a", 0.142, 0.929, 0.1876], ["O", "1a", 0.1646, 0.2498, 0.9761], ["O", "1a", 0.4092, 0.7999, 0.7229], ["O", "1a", 0.4951, 0.4618, 0.4624], ["O", "1a", 0.5022, 0.2222, 0.7692], ["O", "1a", 0.557, 0.0971, 0.4791], ["O", "1a", 0.6768, 0.2659, 0.2554], ["O", "1a", 0.5812, 0.446, 0.9574], ["O", "1a", 0.6062, 0.0854, 0.0024], ["O", "1a", 0.7065, 0.7883, 0.2196], ["O", "1a", 0.9481, 0.3076, 0.4595], ["O", "1a", 0.9581, 0.9444, 0.7037]], "relaxed_in": "r²SCAN+U (U = 2.5 eV on Fe)", "starting_structure": "a calculated one from the Materials Project"}, "ground_state": {"method": "r²SCAN+U", "program": "dft", "energy_above_hull_meV_per_atom": 75}, "notes_on_the_results": {"notes": ["By their coarse meshes of k-points, the list's energies can be several meV off.", "The crystal's relaxation moved far from the starting structure.", "Spins are parallel out to 4.12 Å, and opposed in all of the Fe2–Fe3 pairs at 4.40 Å and in none of the Fe1–Fe3 pairs at 4.44 Å. The spins form alternating (102) layers, 3.7 Å apart.", "This is the lowest state found from 43 collinear starts. The list's distances and energies, per Fe, are from rougher runs with fewer k-points, on the structure relaxed from parallel spins. With the full k-points, and relaxed only where that promised a gain, this state lies 9.0 meV per Fe below parallel spins. Relaxing this order promised next to no gain, so its structure is the one to which the parallel start relaxed. The list leaves out further states, from −8.3 up.", "The electrons with a U may settle in several states, and this is the lowest that a search found in this cell."]}}